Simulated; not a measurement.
{"formula": "KVO3", "space_group": "Pbcm", "property": "the electronic and static permittivities, Born charges and optical vibrations at Γ", "method": {"name": "the dielectric response, starting from the crystal as relaxed in HSE06", "program": "our DFT code", "run_in": "HSE06", "as_run": ["Our DFT code calculated the response to a field and the vibrations at Γ by perturbation theory in HSE06, for the relaxed crystal. The force constants come from a coarser k-mesh than usual, and are corrected by the change that r²SCAN shows between the two."], "by_quantity": ["birefringence: HSE06, of the electrons alone, at long wavelengths; in size", "refractive index: HSE06, of the electrons alone, at long wavelengths"], "in_general": "Perturbation theory gives the electronic permittivity and, except in most magnets, the Born charges. Where it can't take the ground state's functional, another stands in. Harmonic vibrations give the ions' part. Against measurements, r²SCAN's electronic permittivity was typically 5% off (HSE06's 2%), at worst 31% high or 66% low, and the top frequency 3%. Across 120 crystals, r²SCAN's static permittivity was typically 4% off below 20, and 21% above. Our DFT code gives the electrons' response and force constants. A repeat uses VASP. Our own scripts take slopes where runs give only forces or Berry phases, impose symmetry and sum rules, find the modes, and apply Gonze and Lee's formulas."}, "notes": ["Our DFT code calculated the response to a field and the vibrations at Γ by perturbation theory in HSE06, for the relaxed crystal. The force constants come from a coarser k-mesh than usual, and are corrected by the change that r²SCAN shows between the two."], "caution": "Some of these results are doubtful; see the notes after them.", "values": {"electronic_permittivity": 2.89, "static_permittivity": null, "refractive_index": 1.699, "birefringence": 0.084, "lowest_optical_vibration_at_Γ_in_cm⁻¹": 27, "highest_vibration_at_Γ_without_the_longitudinal_shift_in_cm⁻¹": 1040, "highest_vibration_at_Γ_with_the_longitudinal_shift_in_cm⁻¹": 1056}, "structure": {"cell": {"a": 5.307, "b": 10.81, "c": 5.679}, "sites": [["K", "4d", 0.0557, 0.1051, 0.25], ["V", "4d", 0.484, 0.838, 0.25], ["O", "4c", 0.4108, 0.25, 0], ["O", "4d", 0.1776, 0.8528, 0.25], ["O", "4d", 0.3815, 0.4721, 0.25]], "relaxed_in": "HSE06", "starting_structure": "a measured one from the Crystallography Open Database"}, "notes_on_the_results": {"notes": ["Electronic permittivity ε∞, with the ions held: 2.72 along a, 2.93 along b and 3.01 along c, with a mean of 2.89. Well below the gap and above the vibrations, the mean gives a refractive index of 1.699, and the birefringence is 0.084.", "Born charges in e, as means over directions: K +1.26 (principal values +1.10, +1.25 and +1.44), V +3.85 (principal values +3.13, +3.84 and +4.59), O1 −2.23 (principal values −4.95, −0.89 and −0.84), O2 −1.39 (principal values −2.54, −0.89 and −0.75), O3 −1.50 (principal values −2.90, −0.89 and −0.70).", "The static permittivity is too unsure to count as a result. It rests on a polar vibration so soft, at 27 cm⁻¹, that a small error in the forces would change it by more than a fifth. As calculated, the static permittivity would be 7.36 along a, 6.42 along b and 49.0 along c, with a mean of 20.9. The polar vibrations' mean frequency, weighted by what each adds and taken over inverse squares, is only roughly 30 cm⁻¹.", "Optical vibrations at Γ, without the longitudinal shift, run from 27 to 1040 cm⁻¹, and number 57. The lowest one's kinetic energy is 57% K and 36% O, and the highest one's 76% O and 24% V. With the field that a long polar wave brings, the highest frequency in any direction is 1056 cm⁻¹, and that vibration's kinetic energy is 69% O and 31% V."], "on_the_method": {"caveats": ["The static permittivity is too unsure to count as a result. It rests on a polar vibration so soft, at 27 cm⁻¹, that a small error in the forces would change it by more than a fifth."]}}, "run_times": {"this_calculation": ["Our DFT code, HSE06 DFPT Γ-point phonons with their ground state (20 atoms, 18 k-points): 4.5 min on 16 vCPUs (AMD EPYC).", "Our DFT code, r²SCAN DFPT Γ-point phonons with their ground state, 2 runs (20 atoms): 29 s (18 k-points) and 35 s (36 k-points) on 16 vCPUs.", "Our DFT code, HSE06 single point (20 atoms, 8 k-points): 11 s on 16 vCPUs (AMD EPYC).", "Our DFT code, HSE06 DFPT permittivity and Born charges with their ground state (20 atoms, 8 k-points): 4.8 min on 16 vCPUs (Intel Xeon).", "Together these used 2.8 vCPU-hours."]}}